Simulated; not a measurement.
{"formula": "NaCeRhH6", "space_group": "F-43m", "property": "optical response and colour of a metal", "method": {"name": "r²SCAN", "program": "dft", "known_error": "In our tests on 21 metals, its reflectance near 633 nm missed the measured one by 4 percentage points in the median, but by 19 to 28 in copper, TiN and AuAl₂, and in an earlier test by 38 in VN."}, "notes": ["The spectrum is that of independent particles, without local fields or spin–orbit coupling. The free electrons' damping isn't calculated, but taken as 0.1 eV. The transitions between bands are smeared by 0.1 eV, and their lifetimes, which would smooth peaks and dips, are left out.", "A reflectance is a flat surface's at normal incidence, and the colour is that of its mirror reflection in daylight. They and ε are means over polarisations. The film is free-standing and has that mean ε, and the sunlight is AM1.5G. The sphere is far smaller than the wavelength, and a value for a range is a mean over photon energy.", "The lowest plasmon is taken as the first energy at which ε₁ rises through zero with an ε₂ under 2, or under 5 if that zero is sharp. The strongest peak of energy loss can lie far higher.", "The remaining notes are on the crystal's structure and ground state.", "r²SCAN leaves the 4f electron of trivalent Ce at the Fermi level, which can make an insulator a metal. A partly filled 4f shell has several states in r²SCAN, and a calculation can end in one that is up to 0.1 eV per atom above the lowest.", "r²SCAN can give a metal moments that are too large, or that the real one lacks, and can choose the wrong order."], "caution": "Some of these results are doubtful; see the notes after them.", "structure": {"cell": {"a": 7.265}, "sites": [["Na", "4a", 0, 0, 0], ["Ce", "4b", 0.5, 0.5, 0.5], ["Rh", "4c", 0.25, 0.25, 0.25], ["H", "24g", 0.0165, 0.25, 0.25]], "relaxed_in": "r²SCAN", "starting_structure": "a calculated one, made by putting other elements into a structure from the Materials Project or the Crystallography Open Database and relaxing it with the learned potential PET-OMat"}, "values": {"unscreened_plasma_energy_of_free_electrons_eV": 2.16, "least_unscreened_plasma_energy_over_polarisations_eV": 1.95, "polarisation_of_plasmon_and_onset": "in the direction in which the crystal conducts best", "lowest_plasmon_eV": 7.51, "interband_onset_eV": null, "reflectance_percent": {"450 nm": 11, "550 nm": 14, "633 nm": 15, "650 nm": 15}, "permittivity_at_633_nm": {"ε1": 2.0, "ε2": 2.8}, "interband_ε2": {"0.5 eV": 20, "0.75 eV": 5.0, "1 eV": 8.9, "1.25 eV": 5.6, "1.5 eV": 3.5, "2 eV": 2.7, "3 eV": 2.1, "5 eV": 7.0}, "colour_CIELAB": {"L*": 44, "a*": 0, "b*": 6, "C*": 6}, "sunlight_absorbed_by_an_opaque_piece_percent": 74, "daylight_through_a_10_nm_film_percent": 76, "absorption_of_a_small_sphere_in_water_um2_per_um3": {"400 to 700 nm": 15, "700 to 1350 nm": 18}, "mean_interband_ε2_from_800_to_2500_nm": 6.9}, "ground_state": {"method": "r²SCAN", "program": "dft", "energy_above_hull_meV_per_atom": 0, "magnetic_order": "antiferromagnetic", "kind_of_order_is_decided_in_this_method": false}, "notes_on_the_results": {"notes": ["The free electrons' plasma energy is 2.16 eV (2.3 along a, 2.3 along b and 2.0 along c). The plasmon is given for light polarised in the direction in which the crystal conducts best. That polarisation's ε₁ first rises through zero at 1.44 eV, but with an ε₂ of 3.8 that is too damped to count as a plasmon. With such a loss a zero counts only if its width is under a fifth of its energy, and this one's width is 0.84 eV. The lowest zero that is sharp, or has little loss, is the plasmon at 7.51 eV.", "Up to 8 eV, the mean ε₂ of the transitions between bands has local peaks of 8.9 at 1.0 eV, 8.5 at 5.1 eV and 9.7 at 6.0 eV. For light polarised in the direction in which the crystal conducts best, the ε₂ of the transitions between bands is already over 1 at 0.3 eV, the lowest energy that is looked at, so no onset is given. But it falls under 1 higher up. Counting only energies below 5 eV, it stays there longest from 3.19 eV, and that stretch ends at 4.10 eV. A clear window, in which it stays under 1 just above the plasmon, is looked for only where the plasmon lies under 5 eV.", "Between 0.5 and 5 eV, a small sphere of it in water absorbs with its most prominent peak at 1.32 eV, where its cross-section for each volume is 25 μm² per μm³ and ε is −1.4 + 4.6i for the polarisation that absorbs most. The sphere's plasmon needs ε₁ near −3.5 and a small ε₂.", "From 0.86 eV to 0.94 eV, ε₁ is negative for one polarisation and positive for another. But to count as hyperbolic it has to be larger in size than ε₂ in both, and no such range is 0.05 eV wide. Within that stretch it comes nearest at 0.91 eV, where ε is −0.17 + 9.4i along a and 0.17 + 8.8i along c.", "These are the figures of the magnetic order that is given, and can change much with that order. The plasma energy and colour can be far off if the moments are false. Correlation, which makes the electrons of a narrow f band heavier, is left out, so the real plasma energies are probably lower. Its magnetic order, with its orbitals, has less symmetry than the structure, and so adds to any difference between polarisations. Domains, or warmth, would average that part out. r²SCAN misplaces the f levels of Ce, so the transitions from or to them are unreliable.", "The remaining notes are on the crystal's structure and ground state.", "The magnetic order is undecided, since the lowest states are too close to rank with confidence."]}, "run_times": {"this_property": ["r²SCAN single point with independent-particle optics (18 atoms, 512 k-points, 98 empty bands, k·p interpolation between the k-points, spin-polarised): 13 min on 16 vCPUs (Intel Xeon)."]}}